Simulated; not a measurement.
{"formula": "SnTaO3", "space_group": "C2", "property": "point defect", "of": {"defect": "Ta vacancy", "site_is_one_of": [["Ta", "2b", 0, 0.1632, 0.5], ["Ta", "2b", 0, 0.5016, 0.5]]}, "method": {"name": "r²SCAN supercell at one k-point, searched from several starting structures in PBEsol, corrected for its size, and set against HSE06's band edges", "program": "VASP 6.6.1, with our DFT code for the band edges and the permittivity, and pydefect 0.10.1 for the correction", "known_error": "This sort of defect wasn't checked systematically, but donors' levels deeper than 0.1 eV were 0.4 eV from measured ones on average, and anion vacancies' 0.6 eV; formation energies were 0.5 eV off for Schottky and Frenkel pairs, nearly all in halides, and a like calculation of neutral oxygen vacancies was 0.8 eV off; those tests had no host whose gap r²SCAN closes."}, "notes": ["Charges from +3 to −1 were calculated, in a supercell of 60 atoms whose images lie 9.7 Å apart. There, at one mean-value k-point, away from Γ, VASP relaxed 15 defect structures with PBEsol, and then, with r²SCAN, the best at each charge that the defect held. A relaxation stops, often at its first step in the second functional, once it is predicted to gain under 4 meV more in the first or 8 meV in the second, and that gain is counted. One that runs out of steps may have up to 50 meV left. The size correction (after Kumagai and Oba) uses a static permittivity of 34 to 53 by axis, from our DFT code's perturbation theory with r²SCAN. That functional gives this crystal next to no gap, so the permittivity is a rough one, from a coarse k-mesh that avoids the points of high symmetry.", "Only the nearest neighbours are listed, so longer bonds may be left out.", "The values leave out spin–orbit coupling."], "caution": "Some of these results are doubtful; see the notes after them.", "values": {"stable_charges": null, "transition_levels": null, "formation_energy_with_fermi_level_at_valence_band_top_eV": null, "formation_energy_with_fermi_level_in_mid_gap_eV": null}, "structure": {"cell": {"a": 5.303, "b": 9.185, "c": 7.049, "beta": 103.35}, "sites": [["Sn", "2a", 0, 0, 0], ["Sn", "2a", 0, 0.3326, 0], ["Ta", "2b", 0, 0.1632, 0.5], ["Ta", "2b", 0, 0.5016, 0.5], ["O", "4c", 0.0486, 0.3298, 0.3336], ["O", "4c", 0.1436, 0.0267, 0.3299], ["O", "4c", 0.1517, 0.6284, 0.3395]], "relaxed_in": "r²SCAN", "starting_structure": "a calculated one from the Alexandria database"}, "ground_state": {"method": "r²SCAN", "program": "our DFT code", "energy_above_hull_meV_per_atom": 108, "magnetic_order": "none"}, "notes_on_the_results": {"notes": ["The band edges are HSE06's, by our DFT code, 0.1 eV apart. Aligned by the mean electrostatic potential, HSE06's valence-band top lies 0.12 eV below r²SCAN's, and its conduction-band bottom 0.08 eV below r²SCAN's, whose gap is 0.02 eV with the supercell's settings. Since its bands meet or nearly do, r²SCAN's edges needn't be the same states as HSE06's, so whatever rests on them is rough. Unless it is said below, a deep level stays put while those edges move, so its depth changes by that edge's shift.", "The defect's levels aren't settled, since at a charge of +3, +1 and −1 the whole cell rearranged. Started from the same rearrangement, the perfect supercell gains nothing that matters in PBEsol, so the rearrangement is the defect's own, and reaches too far for this cell.", "The study goes on without counting those runs of the defect, so none of the numbers below is settled. That leaves no calculated state at a charge of −1, though one there may be stable. It may lie far lower, so any formation energy below may be far too high, and any charge beyond those that were calculated is a guess. The states that are counted give no level in the gap.", "At a charge of 0, with one unpaired electron and 37% of the atoms' spin on one Sn, one Sn atom nearby moves 1.9 Å towards the site, and then has 3 O at 2.02 to 2.10 Å, while 4 other Sn atoms move 1.3 to 1.9 Å, and 14 atoms have between them formed 8 O–Sn bonds of 2.02 to 2.24 Å and 1 Sn–Sn bond of 3.28 Å.", "Formation energy, not settled: 3.19 eV with the Fermi level in mid-gap (3.19 eV at the valence-band top and 3.19 eV at the conduction-band bottom), under the conditions of growth that favour the defect most, with a chemical potential, counted from the element at 0 K, of −3.93 eV for Ta, in equilibrium with elemental Sn, solid SnTa₂O₆ from the Materials Project and solid SnO₂ from the Materials Project. Under the conditions that favour it least, it costs 0.76 eV more. These energies put the crystal 108 meV per atom above its competing phases of other formulas, so it is taken as level with them, which narrows the chemical potentials' range or fixes them.", "At a charge of +3, +1 and −1 at least one starting structure didn't settle, or rearranged the whole cell, and is left out. It didn't settle on every site, so a lower one may have been missed.", "These further numbers aren't settled. States at a charge of +3, +1 and −1 aren't counted, since the whole cell rearranged. If they are counted, then by r²SCAN's own states, at +3, +2, +1, 0 and −1, the charge is +3 throughout the gap, the uncounted state at a charge of +1 misses being stable by 2.74 eV and the uncounted state at a charge of −1 misses being stable by 0.69 eV. The formation energy in mid-gap is then 1.48 eV, under the conditions of growth that favour the defect most.", "The remaining notes are on the crystal's structure and ground state.", "The ground state's bands, in r²SCAN, touch or overlap only slightly, and that functional can close a real gap."]}, "run_times": {"this_property": ["Our DFT code, r²SCAN single point (10 atoms, 75 k-points): 5 s on 4 vCPUs (AMD EPYC 9R45).", "Our DFT code, HSE06 single point with band energies, 6 runs (10 atoms, 80 k-points): from 72 s (bands at 1 k-point) to 3.9 min (bands at 10 k-points) on 16 vCPUs, summing to 16 min.", "Our DFT code, HSE06 single point (10 atoms, 80 k-points): 64 s on 16 vCPUs (AMD EPYC).", "Our DFT code, r²SCAN single point with band energies (10 atoms, 147 k-points, bands at 4 k-points): 10 s on 4 vCPUs (AMD EPYC).", "Our DFT code, r²SCAN DFPT permittivity and Born charges with their ground state (10 atoms, 45 k-points): 6.4 min on 4 vCPUs (Intel Xeon 6975P-C).", "Our DFT code, r²SCAN DFPT Γ-point phonons with their ground state (10 atoms, 45 k-points): 38 min on 4 vCPUs (Intel Xeon Platinum 8488C).", "pydefect, finite-size charge corrections, 21 runs: 2 to 4 s each on 4 vCPUs (Intel Xeon), summing to 56 s.", "Its runs, timed or not, include those on the perfect crystal, and any on an element, but not those behind its hull of competing phases."]}}